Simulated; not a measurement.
{"series": "Core levels of the products of the adsorption of SiH2Cl2 on α-Al₂O₃(0001)", "what_changes": "how the surface is ended", "about": "These values are gathered from the members' own records, and the series may have further members that aren't given here. A pair of members is compared in the methods that have both. The methods disagree on it if two put it in opposite orders, each by more than any stated margin, and it's otherwise too close to tell if one is within that margin. Signs are counted likewise. A percentage is null where the mean size is within the margin. Agreement between methods doesn't show that they're right.", "quantities": [{"quantity": "Si 2p3/2 binding energy from the clean face's vacuum level, in eV", "methods_and_checks": ["Plane-wave PAW DFT in VASP 6.6.1, as the difference of total energies with and without a core hole, corrected on a surface for the hole's periodic images. Each functional takes the same structure, which r²SCAN+rVV10 in our DFT code relaxed, mostly from a learned potential's proposal. Each element's binding energies are tied to one measured line, so the functionals' agreement on their size shows little, and it's their changes between members that test them. The runs have a frozen core, and on our test molecules r²SCAN's 2p shifts of Al, Si, P and S were on average 6 to 7% larger than all-electron PySCF's, by up to 0.6 eV, and some metals' were off by as large a share or more. A small shift whose initial- and final-state parts nearly cancel can be off by a larger one. A member with unlike atoms of an element gives the sort that its note names. Unless the quantity names an element, that atom can be of another element from one member to the next, as the one that binds comes first. Outside metals each face has its own zero, its vacuum level, so a change of binding energy between faces includes that of their potentials, and spectra wouldn't show it as it stands. Members can differ in their site and coverage, and their own records have the known errors."], "members": [{"member": "bare α-Al₂O₃(0001)", "note": "2p3/2 of Si in SiH2, bonded to 2 H, and to 3 O of the surface; its sort is unchecked against measurements", "r²SCAN": 106.58, "HSE06": 106.61, "PBEsol": 106.43}, {"member": "hydroxylated α-Al₂O₃(0001), with 5.1 terminal OH and 5.1 bridging OH per nm²", "note": "2p3/2 of Si in ClH2Si, bonded to 2 H and Cl, and to O of the surface; its sort is unchecked against measurements", "r²SCAN": 107.45, "HSE06": 107.51, "PBEsol": 107.26}], "agreement": {"margin": 0.1, "all methods": {"on_each_member's_sign": {"agree": 2, "disagree": 0}, "on_each_pair's_order": {"agree": 1, "disagree": 0}}, "HSE06 against r²SCAN": {"on_each_member's_sign": {"agree": 2, "disagree": 0}, "on_each_pair's_order": {"agree": 1, "disagree": 0}, "mean_difference": 0.045, "mean_absolute_difference_as_percent_of_the_mean_size": 0.0, "mean_absolute_difference_in_changes_between_members_as_percent_of_their_mean_size": 3.4}, "PBEsol against r²SCAN": {"on_each_member's_sign": {"agree": 2, "disagree": 0}, "on_each_pair's_order": {"agree": 1, "disagree": 0}, "mean_difference": -0.17, "mean_absolute_difference_as_percent_of_the_mean_size": 0.2, "mean_absolute_difference_in_changes_between_members_as_percent_of_their_mean_size": 4.6}}}, {"quantity": "shift from free SiH2Cl2's Si bonded to 2 H and 2 Cl, in eV", "methods_and_checks": ["Plane-wave PAW DFT in VASP 6.6.1, as the difference of total energies with and without a core hole, corrected on a surface for the hole's periodic images. Each functional takes the same structure, which r²SCAN+rVV10 in our DFT code relaxed, mostly from a learned potential's proposal. Each element's binding energies are tied to one measured line, so the functionals' agreement on their size shows little, and it's their changes between members that test them. The runs have a frozen core, and on our test molecules r²SCAN's 2p shifts of Al, Si, P and S were on average 6 to 7% larger than all-electron PySCF's, by up to 0.6 eV, and some metals' were off by as large a share or more. A small shift whose initial- and final-state parts nearly cancel can be off by a larger one. A member with unlike atoms of an element gives the sort that its note names. Unless the quantity names an element, that atom can be of another element from one member to the next, as the one that binds comes first. Outside metals each face has its own zero, its vacuum level, so a change of binding energy between faces includes that of their potentials, and spectra wouldn't show it as it stands. Members can differ in their site and coverage, and their own records have the known errors."], "members": [{"member": "bare α-Al₂O₃(0001)", "note": "2p3/2 of Si in SiH2, bonded to 2 H, and to 3 O of the surface; counted from free SiH2Cl2's Si bonded to 2 H and 2 Cl; its sort is unchecked against measurements", "r²SCAN": -2.27, "HSE06": -2.27, "PBEsol": -2.3}, {"member": "hydroxylated α-Al₂O₃(0001), with 5.1 terminal OH and 5.1 bridging OH per nm²", "note": "2p3/2 of Si in ClH2Si, bonded to 2 H and Cl, and to O of the surface; counted from free SiH2Cl2's Si bonded to 2 H and 2 Cl; its sort is unchecked against measurements", "r²SCAN": -1.4, "HSE06": -1.38, "PBEsol": -1.47}], "agreement": {"margin": 0.1, "all methods": {"on_each_member's_sign": {"agree": 2, "disagree": 0}, "on_each_pair's_order": {"agree": 1, "disagree": 0}}, "HSE06 against r²SCAN": {"on_each_member's_sign": {"agree": 2, "disagree": 0}, "on_each_pair's_order": {"agree": 1, "disagree": 0}, "mean_difference": 0.01, "mean_absolute_difference_as_percent_of_the_mean_size": 0.5, "mean_absolute_difference_in_changes_between_members_as_percent_of_their_mean_size": 2.3}, "PBEsol against r²SCAN": {"on_each_member's_sign": {"agree": 2, "disagree": 0}, "on_each_pair's_order": {"agree": 1, "disagree": 0}, "mean_difference": -0.05, "mean_absolute_difference_as_percent_of_the_mean_size": 2.7, "mean_absolute_difference_in_changes_between_members_as_percent_of_their_mean_size": 4.6}}}, {"quantity": "Cl 2p3/2 binding energy from the clean face's vacuum level, in eV", "methods_and_checks": ["Plane-wave PAW DFT in VASP 6.6.1, as the difference of total energies with and without a core hole, corrected on a surface for the hole's periodic images. Each functional takes the same structure, which r²SCAN+rVV10 in our DFT code relaxed, mostly from a learned potential's proposal. Each element's binding energies are tied to one measured line, so the functionals' agreement on their size shows little, and it's their changes between members that test them. The runs have a frozen core, and on our test molecules r²SCAN's 2p shifts of Al, Si, P and S were on average 6 to 7% larger than all-electron PySCF's, by up to 0.6 eV, and some metals' were off by as large a share or more. A small shift whose initial- and final-state parts nearly cancel can be off by a larger one. A member with unlike atoms of an element gives the sort that its note names. Unless the quantity names an element, that atom can be of another element from one member to the next, as the one that binds comes first. Outside metals each face has its own zero, its vacuum level, so a change of binding energy between faces includes that of their potentials, and spectra wouldn't show it as it stands. Members can differ in their site and coverage, and their own records have the known errors."], "members": [{"member": "bare α-Al₂O₃(0001)", "note": "2p3/2 of Cl, bonded to Al of the surface; the mean of 1 at 202.83 and 1 at 203.40 in r²SCAN; its sort is unchecked against measurements", "r²SCAN": 203.12, "HSE06": 203.08, "PBEsol": 203.2}, {"member": "hydroxylated α-Al₂O₃(0001), with 5.1 terminal OH and 5.1 bridging OH per nm²", "note": "2p3/2 of Cl, bonded to Al of the surface; its sort is unchecked against measurements", "r²SCAN": 204.59, "HSE06": 204.59, "PBEsol": 204.55}], "agreement": {"margin": 0.1, "all methods": {"on_each_member's_sign": {"agree": 2, "disagree": 0}, "on_each_pair's_order": {"agree": 1, "disagree": 0}}, "HSE06 against r²SCAN": {"on_each_member's_sign": {"agree": 2, "disagree": 0}, "on_each_pair's_order": {"agree": 1, "disagree": 0}, "mean_difference": -0.02, "mean_absolute_difference_as_percent_of_the_mean_size": 0.0, "mean_absolute_difference_in_changes_between_members_as_percent_of_their_mean_size": 2.7}, "PBEsol against r²SCAN": {"on_each_member's_sign": {"agree": 2, "disagree": 0}, "on_each_pair's_order": {"agree": 1, "disagree": 0}, "mean_difference": 0.02, "mean_absolute_difference_as_percent_of_the_mean_size": 0.0, "mean_absolute_difference_in_changes_between_members_as_percent_of_their_mean_size": 8.2}}}, {"quantity": "shift from free SiH2Cl2's Cl bonded to Si, in eV", "methods_and_checks": ["Plane-wave PAW DFT in VASP 6.6.1, as the difference of total energies with and without a core hole, corrected on a surface for the hole's periodic images. Each functional takes the same structure, which r²SCAN+rVV10 in our DFT code relaxed, mostly from a learned potential's proposal. Each element's binding energies are tied to one measured line, so the functionals' agreement on their size shows little, and it's their changes between members that test them. The runs have a frozen core, and on our test molecules r²SCAN's 2p shifts of Al, Si, P and S were on average 6 to 7% larger than all-electron PySCF's, by up to 0.6 eV, and some metals' were off by as large a share or more. A small shift whose initial- and final-state parts nearly cancel can be off by a larger one. A member with unlike atoms of an element gives the sort that its note names. Unless the quantity names an element, that atom can be of another element from one member to the next, as the one that binds comes first. Outside metals each face has its own zero, its vacuum level, so a change of binding energy between faces includes that of their potentials, and spectra wouldn't show it as it stands. Members can differ in their site and coverage, and their own records have the known errors."], "members": [{"member": "bare α-Al₂O₃(0001)", "note": "2p3/2 of Cl, bonded to Al of the surface; the mean of 1 at -3.63 and 1 at -3.05 in r²SCAN; counted from free SiH2Cl2's Cl bonded to Si; its sort is unchecked against measurements", "r²SCAN": -3.34, "HSE06": -3.35, "PBEsol": -3.26}, {"member": "hydroxylated α-Al₂O₃(0001), with 5.1 terminal OH and 5.1 bridging OH per nm²", "note": "2p3/2 of Cl, bonded to Al of the surface; counted from free SiH2Cl2's Cl bonded to Si; its sort is unchecked against measurements", "r²SCAN": -1.87, "HSE06": -1.85, "PBEsol": -1.91}], "agreement": {"margin": 0.1, "all methods": {"on_each_member's_sign": {"agree": 2, "disagree": 0}, "on_each_pair's_order": {"agree": 1, "disagree": 0}}, "HSE06 against r²SCAN": {"on_each_member's_sign": {"agree": 2, "disagree": 0}, "on_each_pair's_order": {"agree": 1, "disagree": 0}, "mean_difference": 0.005, "mean_absolute_difference_as_percent_of_the_mean_size": 0.6, "mean_absolute_difference_in_changes_between_members_as_percent_of_their_mean_size": 2.0}, "PBEsol against r²SCAN": {"on_each_member's_sign": {"agree": 2, "disagree": 0}, "on_each_pair's_order": {"agree": 1, "disagree": 0}, "mean_difference": 0.02, "mean_absolute_difference_as_percent_of_the_mean_size": 2.3, "mean_absolute_difference_in_changes_between_members_as_percent_of_their_mean_size": 8.2}}}, {"quantity": "shift from the substrate's own line, of a surface atom that the species has changed, in eV", "methods_and_checks": ["Plane-wave PAW DFT in VASP 6.6.1, as the difference of total energies with and without a core hole, corrected on a surface for the hole's periodic images. Each functional takes the same structure, which r²SCAN+rVV10 in our DFT code relaxed, mostly from a learned potential's proposal. Each element's binding energies are tied to one measured line, so the functionals' agreement on their size shows little, and it's their changes between members that test them. The runs have a frozen core, and on our test molecules r²SCAN's 2p shifts of Al, Si, P and S were on average 6 to 7% larger than all-electron PySCF's, by up to 0.6 eV, and some metals' were off by as large a share or more. A small shift whose initial- and final-state parts nearly cancel can be off by a larger one. A member with unlike atoms of an element gives the sort that its note names. Unless the quantity names an element, that atom can be of another element from one member to the next, as the one that binds comes first. Outside metals each face has its own zero, its vacuum level, so a change of binding energy between faces includes that of their potentials, and spectra wouldn't show it as it stands. Members can differ in their site and coverage, and their own records have the known errors."], "members": [{"member": "bare α-Al₂O₃(0001)", "note": "1s of surface O bonded to 2 Al, and to Si of the species; its sort is unchecked against measurements", "r²SCAN": 1.24, "HSE06": 1.24, "PBEsol": 1.17}, {"member": "hydroxylated α-Al₂O₃(0001), with 5.1 terminal OH and 5.1 bridging OH per nm²", "note": "2p3/2 of surface Al bonded to 3 O, and to Cl of the species; its sort is unchecked against measurements", "r²SCAN": 0.05, "HSE06": 0.07, "PBEsol": 0.13}], "agreement": {"margin": 0.1, "all methods": {"on_each_member's_sign": {"agree": 1, "disagree": 0, "too_close_to_tell": 1}, "on_each_pair's_order": {"agree": 1, "disagree": 0}}, "HSE06 against r²SCAN": {"on_each_member's_sign": {"agree": 1, "disagree": 0, "too_close_to_tell": 1}, "on_each_pair's_order": {"agree": 1, "disagree": 0}, "mean_difference": 0.01, "mean_absolute_difference_as_percent_of_the_mean_size": 1.6, "mean_absolute_difference_in_changes_between_members_as_percent_of_their_mean_size": 1.7}, "PBEsol against r²SCAN": {"on_each_member's_sign": {"agree": 1, "disagree": 0, "too_close_to_tell": 1}, "on_each_pair's_order": {"agree": 1, "disagree": 0}, "mean_difference": 0.005, "mean_absolute_difference_as_percent_of_the_mean_size": 11.6, "mean_absolute_difference_in_changes_between_members_as_percent_of_their_mean_size": 12.6}}}]}